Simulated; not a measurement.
{"formula": "Ga4Al3", "space_group": "P6_3/m", "property": "plasma frequency and Fermi velocity", "method": {"name": "r²SCAN", "program": "The DFT code and BoltzTraP2 26.3.1", "known_error": "In our tests on 28 metals, its plasma frequencies missed the measured ones by 13% in the median and were mostly too high, most of all in the magnets Fe and FeSn, at 1.7 and 2.6 times the measured."}, "notes": ["BoltzTraP2 interpolated the bands from 13735 irreducible k-points. The sums over the Fermi surface are at 300 K, without spin–orbit coupling. The plasma frequency is Drude's, unscreened. All electrons are taken to have one mean free path λ, which isn't calculated. Correlations that make electrons heavier are left out."], "values": {"plasma_frequency_eV": 6.41, "rms_fermi_velocity_1e5_m_per_s": 9.45, "resistivity_times_mean_free_path_1e-16_ohm_m2": 12.1, "lowest_plasma_frequency_eV": 5.07, "highest_plasma_frequency_eV": 8.47, "resistivity_times_mean_free_path_along_best_axis_1e-16_ohm_m2": 7.19, "resistivity_times_mean_free_path_along_worst_axis_1e-16_ohm_m2": 18.4}, "structure": {"cell": {"a": 10.43, "c": 2.77}, "sites": [["Ga", "2c", "1/3", "2/3", 0.25], ["Ga", "6h", 0.2573, 0.0608, 0.25], ["Al", "6h", 0.4623, 0.3711, 0.25]], "relaxed_in": "r²SCAN", "starting_structure": "a calculated one from the Alexandria database"}, "ground_state": {"method": "r²SCAN", "program": "dft", "energy_above_hull_meV_per_atom": 152, "magnetic_order": "none"}, "notes_on_the_results": {"notes": ["The plasma frequency is 5.07 eV in the ab plane and 8.47 along c, with a root mean square of 6.41. On their own k-mesh, these sums have 0.33 states per eV and atom at the Fermi level.", "The resistivity times λ is 18.4 × 10⁻¹⁶ Ω m² in the ab plane and 7.19 along c, with a harmonic mean of 12.1."]}, "run_times": {"this_property": ["r²SCAN single point with band energies, 22 runs (14 atoms, 224 k-points): from 11 s (bands at 45 k-points) to 75 s (bands at 1,717 k-points) on 16 vCPUs (Intel Xeon), summing to 16 min.", "BoltzTraP2, band interpolation and Boltzmann transport, 5 runs (14 atoms): from 12 s (8 bands, 45 irreducible k-points) to 38 s (9 bands, 1,716 irreducible k-points) on 4 vCPUs (AMD EPYC), summing to 94 s.", "BoltzTraP2, band interpolation and Boltzmann transport, 2 runs (14 atoms, 9 bands): 99 s (4,935 irreducible k-points) and 13 min (13,735 irreducible k-points) on 32 vCPUs.", "Together these used 12 vCPU-hours."]}}